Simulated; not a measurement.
{"property": "core-level binding energies and their shifts (XPS)", "surface": "bare TiN(100)", "species": "HfCp2Cl2 (dichlorobis(cyclopentadienyl)hafnium), adsorbed whole. 2 of its Cl are each bonded to 1 Ti of the surface.", "structure_from": "r²SCAN+rVV10 in our DFT code relaxed it, after a search with a learned potential. It's the lowest structure found in which the adsorbate stays whole, and its reactions, which may lead lower, weren't searched for. In that functional it lies at -1.25 eV from the clean slab and the free adsorbate.", "series": ["Core levels after adsorption of compounds of Hf on bare TiN(100), changing the ligands", "Core levels after adsorption of HfCp2Cl2 on the metals, nitrides and oxides that meet in selective deposition, changing the surface"], "slab": "The slab was cut from the bulk crystal, with 4 atomic layers. The lowest 2 are held at the bulk's places. Here its cell has 52 Ti, 52 N, Hf, 10 C, 10 H and 2 Cl in all, on 1.16 nm², which makes 0.86 of the added species per nm².", "definition": "A binding energy is the energy that takes one electron out of that atom's core shell, with the other electrons relaxed and the nuclei held, as in the main line of an X-ray photoelectron spectrum (XPS). It counts from the Fermi level. For a shift from a gas, the clean face's work function is added. A shift is this line less the other, so that a positive one is a higher binding energy. Its initial-state part is the change in the depth of the shell's Kohn–Sham level without a hole, and its final-state part is the rest, which is negative where the hole is better screened. Satellites, multiplets and vibrations are left out.", "method": "Plane-wave PAW DFT in VASP 6.6.1, in r²SCAN, RPBE and PBEsol, all on that one structure, with a cutoff of 450 eV, real-space projectors, Gaussian smearing of 0.15 eV, a Γ-centred 3×3 mesh, and the Coulomb kernel cut off across the vacuum. The PAW files are Ti_sv, N_GW, Hf_sv_GW, C, H and Cl_GW. Each energy is the difference of two self-consistent total energies, with and without the hole (ΔSCF). The hole is spherical and has no spin, and the rest of the core is frozen. The runs have no spin. The electron goes to the Fermi level. Our own classical correction, for a charge and its mirror image with the calculated dipole, takes out the repulsion of the hole's periodic images. Charges are Bader's, from critic2, and count the hole's own. They're only a rough guide to a shift, since a hole makes its atom's basin swell, and the border between two atoms of one element moves easily. So a species' gain of Bader electrons overstates what the hole draws from the slab, most of all where its atom is bonded to the surface. A bond here is a distance within about 0.4 Å of the sum of two covalent radii.", "scale": "The calculation gives only differences, so each functional is made to match one measured line of each element, which no shift depends on: Hf 4f7/2 at 14.2 eV from the Fermi level in hafnium (as given by the X-Ray Data Booklet); Cl 2p3/2 at 207.39 eV in HCl gas (as given by Beach, 1985); C 1s at 290.84 eV in CH4 gas (as given by Wang and Chong, 2025); Ti 2p3/2 at 453.8 eV from the Fermi level in titanium (as given by the X-Ray Data Booklet); N 1s at 405.52 eV in NH3 gas (as given by Jana and Herbert, 2023).", "known_errors": "Our lab check was on faces of metals, clean and with atoms or small molecules. r²SCAN missed 19 measured shifts of the substrate's own top atoms by 0.07 eV on average, or 20% of their mean size (RPBE by 0.06 eV and PBEsol by 0.06 eV), and by 0.1 at most, and had the right sign in 15 of the 15 of 0.2 eV or more. It missed 34 binding energies by 0.20 eV on average, or 0.05% (RPBE by 0.26 eV and PBEsol by 0.27 eV), and by 0.7 at most. In a change of those from one species or surface to another it missed by 0.29 eV, or 23% of the changes' mean size. That met our own marks. It had no case like this one, with such a species on this sort of substrate, so these values' errors may be larger. A transition metal's own line in a compound is less sure: r²SCAN missed 6 measured shifts of Ti, Cr, Fe and Co between gases by 0.45 eV on average, or 18% (HSE06 by 0.30 eV). The scale of Hf and Ti is set in a metallic crystal, and carries over to other materials less well. On such scales r²SCAN's binding energies of gases were off from measurements by -0.1 to +0.1 eV for Sn, -1.2 to -0.3 eV for Ti, -1.1 to -0.3 eV for Cr, +0.3 to +0.4 eV for Fe and +0.2 to +0.9 eV for Co (at most 0.3%), and no other element was tested. A distance between such a line and another element's has that error too, and shifts between like compounds should be surer. On the molecules by which we chose the PAW files, r²SCAN's shifts differed on average from those of all-electron PySCF, whose whole core relaxes, by 0.04 eV for Hf (2%; 3 molecules; 0.25 eV in the final-state part alone), 0.09 eV for Cl (3%; 7 molecules; 0.03 eV in the final-state part alone), 0.05 eV for C (1%; 10 molecules; 0.03 eV in the final-state part alone), 0.09 eV for Ti (3%; 3 molecules; 0.10 eV in the final-state part alone) and 0.04 eV for N (1%; 8 molecules; 0.02 eV in the final-state part alone). In tests on Al, Cu or Ru, a line moved by 0.02 eV on average and 0.07 at most with the holes twice as far apart, at the same coverage (6 holes, in PBEsol); by 0.01 eV on average and 0.02 at most with a finer k-mesh (6 holes, in PBEsol); by 0.04 eV on average and 0.14 at most with a cutoff of 600 eV and exact projectors (6 holes, in r²SCAN). At the top of a tall species the holes' distance moved one by 0.11 eV. No thicker slab of a metal was tested. No shift of a surface species from a free molecule was checked against measurements, and such a one also has the error of the face's vacuum level. The lines are for this coverage, and include the field of the species in the other cells. In three PBEsol tests outside metals, a quarter of the coverage moved a line by 0.14 to 0.37 eV, or 14 to 27% of the species' change to the vacuum level. A line also depends on its structure: bonds 0.02 Å shorter moved one molecule's Hf 4f by 0.22 eV.", "substrate": {"about": "Its own lines are of a hole in a supercell of 128 atoms of the bulk crystal, at the slab's calculated lattice. The scales' crystals have lattices of their own, so even a pure metal's line can differ a little from the one that sets its scale.", "binding_energy_eV": {"Ti 2p3/2": {"r²SCAN": 454.73, "RPBE": 454.75, "PBEsol": 454.76}, "N 1s": {"r²SCAN": 397.22, "RPBE": 397.22, "PBEsol": 397.43}}, "clean_face's_work_function_eV": {"r²SCAN": 2.71, "RPBE": 2.63, "PBEsol": 2.91}, "work_function_with_the_species_in_r²SCAN_eV": 2.25}, "lines": [{"line": "Hf 4f7/2", "atom": "Hf1", "which_is": "Hf in HfCp2Cl2, bonded to 10 C and 2 Cl", "atoms_like_it_with_itself": 1, "bond_lengths_ang": {"C": "2.44 to 2.52", "Cl": [2.47, 2.48]}, "height_over_the_clean_face's_outermost_heavy_atom_ang": 4.2, "doubt": "The hole draws much of an electron from the slab, although it lies over 4 Å above the surface. That state may be weak in a spectrum, whose main line would then lie higher.", "binding_energy_eV": {"r²SCAN": 15.73, "RPBE": 15.68, "PBEsol": 15.63}, "shifts": [{"from": "free HfCp2Cl2's Hf bonded to 2 Cl and 10 C", "eV": {"r²SCAN": -3.77, "RPBE": -3.64, "PBEsol": -3.42}, "initial-state_part_in_r²SCAN_eV": -0.54, "final-state_part_in_r²SCAN_eV": -3.23}], "in_r²SCAN": {"bader_charge_without_and_with_the_hole_e": [2.07, 1.73], "species'_gain_of_bader_electrons_with_the_hole": 1.14, "correction_for_the_hole's_images_already_included_eV": -0.01}}, {"line": "Cl 2p3/2", "atom": "Cl2", "which_is": "Cl in HfCp2Cl2, bonded to Hf, and to Ti of the surface", "atoms_like_it_with_itself": 2, "bond_lengths_ang": {"Hf": [2.48], "surface Ti": [2.68]}, "height_over_the_clean_face's_outermost_heavy_atom_ang": 2.6, "binding_energy_eV": {"r²SCAN": 199.51, "RPBE": 199.46, "PBEsol": 199.47}, "shifts": [{"from": "free HfCp2Cl2's Cl bonded to Hf", "eV": {"r²SCAN": -1.98, "RPBE": -2.05, "PBEsol": -1.9}, "initial-state_part_in_r²SCAN_eV": 0.22, "final-state_part_in_r²SCAN_eV": -2.2}], "in_r²SCAN": {"bader_charge_without_and_with_the_hole_e": [-0.72, -0.07], "species'_gain_of_bader_electrons_with_the_hole": 0.75, "correction_for_the_hole's_images_already_included_eV": 0.0}}, {"line": "C 1s", "atom": "C3", "which_is": "C in HfCp2Cl2, bonded to H, 2 C and Hf", "atoms_like_it_with_itself": 10, "bond_lengths_ang": {"H": [1.08], "C": [1.41, 1.42], "Hf": [2.49]}, "height_over_the_clean_face's_outermost_heavy_atom_ang": 5.4, "doubt": "With a hole in every cell the work function is under 2 eV, so the species probably draws too many electrons. In one such test, putting the holes twice as far apart cut those by 30%, and the line by 0.11 eV. The hole draws much of an electron from the slab, although it lies over 4 Å above the surface. That state may be weak in a spectrum, whose main line would then lie higher.", "binding_energy_eV": {"r²SCAN": 285.39, "RPBE": 285.32, "PBEsol": 285.42}, "shifts": [{"from": "free HfCp2Cl2's C bonded to H, 2 C and Hf", "eV": {"r²SCAN": -2.44, "RPBE": -2.48, "PBEsol": -2.29}, "initial-state_part_in_r²SCAN_eV": -0.05, "final-state_part_in_r²SCAN_eV": -2.39}], "in_r²SCAN": {"bader_charge_without_and_with_the_hole_e": [-0.26, -1.3], "species'_gain_of_bader_electrons_with_the_hole": 1.0, "range_of_the_like_atoms'_initial-state_shifts_from_this_one_eV": [-0.18, 0.1], "correction_for_the_hole's_images_already_included_eV": -0.01}}, {"line": "Ti 2p3/2", "atom": "Ti4", "which_is": "surface Ti bonded to 5 N, and to Cl of the species", "atoms_like_it_with_itself": 2, "bond_lengths_ang": {"N": [2.06, 2.12, 2.12, 2.12, 2.13], "species Cl": [2.68]}, "height_over_the_clean_face's_outermost_heavy_atom_ang": -0.1, "binding_energy_eV": {"r²SCAN": 454.89, "RPBE": 454.88, "PBEsol": 454.87}, "shifts": [{"from": "the substrate's own line", "eV": {"r²SCAN": 0.16, "RPBE": 0.12, "PBEsol": 0.12}, "initial-state_part_in_r²SCAN_eV": 0.26, "final-state_part_in_r²SCAN_eV": -0.1}], "in_r²SCAN": {"bader_charge_without_and_with_the_hole_e": [1.85, 1.47], "correction_for_the_hole's_images_already_included_eV": 0.0}}], "agreement_of_the_functionals": {"shifts_whose_sign_they_agree_on": 4, "shifts_whose_sign_they_disagree_on": 0, "their_mean_span": "0.18 eV, or 9% of the shifts' mean size"}, "clean_face's_top_atoms'_binding_energies_in_r²SCAN_eV": ["Ti bonded to 5 N, 0.2 Å deep: 454.80", "Ti bonded to 6 N, 2.2 Å deep: 454.55"], "structure": {"about": "In Å, with z along the outward normal. The atoms with lines are numbered, and the rest of the species and the slab's nearest atoms follow.", "cell_ang": [[10.77, 0.0, 0.0], [0.0, 10.77, 0.0], [0.0, 0.0, 24.0]], "atoms": ["Hf1 0.00 0.00 0.00", "Cl2 -0.53 -1.80 -1.62", "C3 2.18 -0.16 1.20", "Ti4 1.17 0.98 -4.28", "C 0.33 -1.03 2.23", "C 0.77 -1.97 1.28", "C 1.91 -1.43 0.63", "C 1.20 0.10 2.18", "H -0.52 -1.14 2.88", "H 0.32 -2.92 1.06", "H 2.46 -1.89 -0.18", "H 2.96 0.52 0.90", "H 1.11 0.99 2.77", "C -2.38 0.29 0.55", "C -1.64 1.18 1.37", "C -1.05 2.16 0.53", "C -1.46 1.89 -0.80", "C -2.28 0.75 -0.78", "H -2.94 -0.57 0.89", "H -1.55 1.14 2.44", "H -0.42 2.98 0.84", "H -1.14 2.45 -1.67", "H -2.71 0.25 -1.64", "Cl 1.51 1.09 -1.63", "N 1.17 0.98 -6.34", "N -0.92 0.58 -4.21", "N 0.75 3.07 -4.23", "N 1.59 -1.10 -4.23", "N 3.25 1.40 -4.24", "Ti -0.49 -1.50 -4.28", "Ti -1.32 2.64 -4.37", "Ti -2.98 0.16 -4.37", "Ti -0.89 0.56 -6.35", "Ti 1.57 -1.08 -6.36", "Ti 0.75 3.04 -6.37", "Ti 3.22 1.39 -6.37", "Ti 2.82 3.47 -4.36", "Ti 3.65 -0.67 -4.36", "N -0.08 -3.59 -4.24", "N -3.39 2.23 -4.21", "N -2.58 -1.92 -4.23", "N -1.73 4.71 -4.21", "N -5.05 -0.26 -4.20"]}, "run_times": ["the ground state of a slab in VASP, in PBEsol and then RPBE and then r²SCAN (127 atoms): 4,409 s on 16 vCPUs (AMD EPYC).", "a core hole of a slab in VASP, in PBEsol and then RPBE and then r²SCAN, 4 runs (127 atoms): 4,529 to 6,701 s each on 16 vCPUs (AMD EPYC, Intel Xeon)."]}